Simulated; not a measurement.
{"material": "amorphous SiO₂/largely crystalline HfO₂ with an oxide layer of 75% Sc and 25% Ta", "family": "dipole layers between amorphous silica and largely crystalline hafnia", "design": {"dopant": "Ta", "codopant": "Sc", "share": 75}, "added_cations_1e14_per_cm2": {"Sc": 5.44, "Ta": 1.81}, "method": "Learned potentials made this structure. NEP89 quenched the two films, and PET-MAD relaxed them, and then, with every mass set to 25 u, melted the middle of the stack at 5000 K, held it at 3200 K for 4.5 ps, cooled it to 1400 K in 9 ps and then to 100 K, and relaxed it. r²SCAN at 500 eV (PAW, Γ point, dipole correction) then relaxed it for up to 12 steps, towards 0.12 eV/Å. Atoms tagged 0 stayed where the potentials put them, and those tagged 2 moved as one body. The undoped stacks' and crystalline oxides' values were calculated beforehand in the DFT code, with the same PAW files. A threshold shift is the vacuum step of a blank, which is the same stack with a layer of HfO₂, less this stack's.", "check_against_measurements": "This method missed its check: for six elements, differences between mean shifts were 0.32 V off, where 0.25 was allowed and predicting no change gives 0.44. That supports a large change's direction, and not its size. The other quantities are unchecked. Measured with Sc alone, in other stacks: −0.05 V for a whole film of its oxide, with fixed charge taken out (Adachi et al., ECS Transactions 11(4), 157, 2007).", "limits": "There is no silicon channel, gate metal or fixed charge, and the layer was put at the interface by hand. The potentials have no explicit long-range electrostatics. PET-MAD's energies favour large dipoles more than r²SCAN's do, so it probably exaggerates differences between layers. The slab's free faces can set its gap. The melt's height is fixed by an assumed volume for each oxide, which the added thickness mostly repeats.", "note": "This is one small glass. Its step scatters from glass to glass by 0.6 to 1.2 V, depending on the layer, so only the mean of many is a prediction. A state's shares are as the DFT code divides it among the atoms, and another division would give other shares.", "zero_of_the_shifts": "The blank only adds HfO₂ to HfO₂, which should shift nothing, yet its vacuum step lies 0.26 ± 0.05 V from that of the stack with no layer, for an unknown cause. So the zero of these shifts is unsure by about that much, and those from the blank were mostly more negative than the measured ones. This layer's mean shift is negative from the blank and positive from the stack with no layer, so the calculation doesn't show which way it moves a threshold.", "threshold_shift_of_all_cells_V": {"mean": -0.131, "standard_error": 0.081, "cells": 126, "mean_from_the_stack_with_no_layer": 0.129}, "r2SCAN": {"vacuum_step_hafnia_less_silica_eV": -1.313, "slab_gap_eV": 3.941, "highest_filled_state_shares": {"O": 0.95, "Si": 0.0, "Hf": 0.04, "Sc": 0.0, "Ta": 0.0}, "lowest_empty_state_shares": {"O": 0.32, "Si": 0.01, "Hf": 0.07, "Sc": 0.08, "Ta": 0.51}, "threshold_shift_V": -0.389, "largest_force_left_eV_per_angstrom": 0.119, "dopants": {"Sc": {"effective_coordination_number": 4.8, "oxygen_bond_angstrom": 2.092, "share_of_its_oxygens_on_Si": 0.48, "share_of_its_oxygens_on_Hf": 0.48}, "Ta": {"effective_coordination_number": 5.1, "oxygen_bond_angstrom": 1.956, "share_of_its_oxygens_on_Si": 0.3, "share_of_its_oxygens_on_Hf": 0.5}}, "Si_O_Si_bridges": 43, "oxygens_on_one_Si": 11, "O_O_bonds": 0}, "structure_from_the_learned_potentials": {"cell_angstrom": [10.5, 10.5, 29.0], "elements": "O O O O O Si Si Si Si O Si Si O O O O O O O O Si Si O O Si Si O O O O Si O O Si Si O O Si O O Si Si Si Si O Si O O O O O O Si Si O O O Si O O O O O Si O O O O O Si O O Hf O Hf Hf Hf Hf O O O O O O O O O O O Hf O O O O O O O O O O O O O O Hf Hf Hf O O O O O Hf Hf Hf O O O O O Hf Hf Hf Hf Hf Hf O Hf O Hf Hf O O O O O Hf Hf O O Hf O O O O O O O O O O Sc O Sc Sc Sc O O O Sc Ta O Ta O O Sc", "tags": "0110100111100100111001010110001111000011111110111000011100000000001110012211112111212112212221211212122112122121212112121221222211221111212221121111111111111111111111", "positions_angstrom": [[1.5, 6.109, 8.652], [0.096, 2.227, 11.451], [0.917, 10.216, 11.461], [9.453, 1.032, 5.325], [10.458, 8.3, 12.929], [4.208, 8.184, 6.33], [9.647, 2.476, 6.12], [1.328, 4.523, 16.241], [0.924, 8.612, 11.634], [4.076, 9.47, 11.065], [6.934, 4.347, 9.54], [3.072, 6.487, 8.519], [7.533, 4.379, 8.021], [8.091, 4.161, 10.643], [8.498, 3.562, 5.707], [2.8, 2.696, 7.644], [1.893, 1.401, 9.749], [10.243, 2.652, 14.031], [5.2, 7.342, 11.894], [9.347, 2.106, 7.683], [7.524, 4.675, 6.435], [9.084, 5.333, 11.168], [7.769, 8.031, 7.764], [1.934, 3.601, 12.69], [6.704, 9.218, 7.794], [0.154, 6.885, 9.036], [5.515, 9.546, 16.164], [3.265, 4.152, 5.56], [8.193, 6.123, 6.05], [9.105, 8.671, 5.524], [0.331, 3.264, 12.662], [4.237, 4.177, 13.852], [9.612, 0.605, 9.745], [5.715, 2.279, 11.274], [9.963, 10.041, 5.836], [0.976, 9.902, 5.317], [5.645, 8.907, 6.609], [2.952, 1.328, 8.509], [5.91, 0.671, 11.007], [4.15, 2.432, 11.77], [4.8, 6.165, 10.806], [3.888, 8.453, 12.472], [0.513, 0.98, 10.54], [3.507, 3.777, 12.468], [9.733, 5.8, 9.758], [2.338, 2.895, 6.088], [6.562, 2.414, 12.643], [3.684, 6.871, 9.926], [6.069, 5.682, 9.927], [3.351, 7.867, 7.683], [0.69, 3.065, 5.955], [9.98, 10.101, 7.459], [4.397, 5.188, 6.198], [5.002, 10.221, 9.998], [5.925, 9.156, 9.218], [4.0, 4.94, 11.458], [5.934, 4.643, 5.995], [2.359, 10.478, 5.932], [3.961, 5.355, 7.766], [3.424, 9.337, 5.51], [2.252, 0.192, 7.564], [2.692, 1.472, 5.338], [4.458, 0.77, 8.772], [8.807, 7.499, 6.657], [10.143, 7.243, 7.52], [4.354, 6.725, 5.583], [0.45, 8.027, 10.172], [10.092, 4.675, 12.257], [5.978, 3.071, 9.892], [9.003, 0.622, 8.24], [7.481, 0.161, 7.81], [2.352, 8.018, 12.109], [4.0, 5.066, 23.254], [5.15, 3.315, 23.679], [8.215, 8.744, 19.628], [5.711, 6.864, 18.099], [7.359, 8.818, 15.715], [0.588, 6.981, 18.178], [10.4, 3.325, 23.683], [3.779, 0.165, 19.157], [3.347, 2.979, 18.372], [3.245, 0.171, 16.289], [2.708, 3.323, 23.63], [0.573, 1.624, 18.368], [5.47, 5.066, 21.865], [1.638, 3.354, 20.17], [5.218, 3.998, 16.307], [5.469, 8.568, 21.862], [10.396, 10.324, 23.678], [5.559, 10.223, 18.312], [7.954, 10.322, 23.628], [7.996, 8.572, 21.671], [5.471, 1.57, 21.86], [6.854, 3.581, 19.636], [2.705, 10.32, 23.625], [5.231, 1.661, 14.846], [4.55, 5.482, 18.771], [2.749, 1.575, 21.67], [7.822, 3.487, 15.673], [2.747, 8.574, 21.666], [6.654, 10.168, 19.995], [5.147, 10.319, 23.675], [5.145, 6.817, 23.678], [10.163, 4.539, 16.112], [8.198, 5.57, 15.71], [1.335, 10.325, 22.152], [6.708, 3.203, 17.605], [7.998, 5.071, 21.673], [10.396, 6.821, 23.679], [4.017, 9.782, 13.566], [7.953, 6.825, 23.628], [1.554, 5.179, 17.791], [6.589, 3.319, 22.153], [9.396, 1.726, 19.343], [1.338, 3.325, 22.154], [1.526, 10.277, 20.144], [9.426, 6.987, 19.28], [8.0, 1.574, 21.672], [8.541, 7.351, 14.558], [7.957, 3.322, 23.63], [2.821, 4.795, 19.402], [3.998, 8.568, 23.251], [9.248, 8.572, 23.256], [8.263, 5.105, 19.636], [6.584, 6.818, 22.154], [9.251, 5.071, 23.257], [2.704, 6.824, 23.621], [4.003, 1.568, 23.254], [3.993, 7.402, 16.542], [2.272, 1.591, 19.42], [6.586, 10.32, 22.153], [0.219, 8.574, 21.866], [1.726, 2.971, 16.105], [9.586, 3.725, 19.664], [6.845, 6.852, 19.892], [7.58, 5.224, 17.688], [9.252, 1.574, 23.257], [2.796, 8.836, 19.558], [0.221, 1.577, 21.867], [2.749, 5.068, 21.668], [1.334, 6.822, 22.15], [6.666, 6.962, 16.21], [4.685, 8.376, 18.868], [0.219, 5.073, 21.864], [6.794, 9.228, 13.796], [1.68, 8.732, 15.141], [6.879, 5.405, 14.118], [10.146, 7.122, 16.371], [5.558, 1.583, 17.598], [8.417, 1.987, 17.635], [1.874, 6.751, 19.89], [5.702, 0.432, 13.45], [9.384, 10.231, 19.623], [4.033, 5.84, 15.153], [6.124, 3.454, 14.408], [9.852, 2.545, 15.935], [9.283, 9.719, 15.475], [7.283, 8.888, 17.838], [1.609, 8.585, 18.009], [7.058, 7.158, 13.078], [3.617, 9.012, 15.493], [4.021, 7.51, 13.991], [10.367, 8.348, 14.853], [2.125, 5.517, 15.286], [8.275, 6.576, 11.767], [3.836, 2.187, 16.416]]}, "structure_after_r2SCAN": {"cell_angstrom": [10.5, 10.5, 29.0], "elements": "O O O O O Si Si Si Si O Si Si O O O O O O O O Si Si O O Si Si O O O O Si O O Si Si O O Si O O Si Si Si Si O Si O O O O O O Si Si O O O Si O O O O O Si O O O O O Si O O Hf O Hf Hf Hf Hf O O O O O O O O O O O Hf O O O O O O O O O O O O O O Hf Hf Hf O O O O O Hf Hf Hf O O O O O Hf Hf Hf Hf Hf Hf O Hf O Hf Hf O O O O O Hf Hf O O Hf O O O O O O O O O O Sc O Sc Sc Sc O O O Sc Ta O Ta O O Sc", "tags": "0110100111100100111001010110001111000011111110111000011100000000001110012211112111212112212221211212122112122121212112121221222211221111212221121111111111111111111111", "positions_angstrom": [[1.5, 6.109, 8.652], [0.095, 2.241, 11.455], [0.984, 10.244, 11.4], [9.453, 1.032, 5.325], [10.473, 8.34, 12.802], [4.208, 8.184, 6.33], [9.647, 2.476, 6.12], [1.432, 4.817, 16.033], [0.976, 8.642, 11.553], [4.084, 9.524, 11.022], [6.922, 4.393, 9.521], [3.072, 6.487, 8.519], [7.533, 4.379, 8.021], [8.059, 4.199, 10.638], [8.498, 3.562, 5.707], [2.8, 2.696, 7.644], [1.886, 1.454, 9.728], [10.325, 2.69, 14.034], [5.226, 7.408, 11.823], [9.347, 2.106, 7.683], [7.524, 4.675, 6.435], [9.096, 5.348, 11.131], [7.769, 8.031, 7.764], [1.952, 3.669, 12.615], [6.704, 9.218, 7.794], [0.158, 6.879, 9.022], [5.58, 9.784, 15.969], [3.265, 4.152, 5.56], [8.193, 6.123, 6.05], [9.105, 8.671, 5.524], [0.354, 3.298, 12.643], [4.255, 4.248, 13.814], [9.614, 0.617, 9.744], [5.711, 2.343, 11.201], [9.963, 10.041, 5.836], [0.976, 9.902, 5.317], [5.645, 8.907, 6.609], [2.952, 1.328, 8.509], [5.929, 0.73, 10.96], [4.164, 2.454, 11.764], [4.821, 6.218, 10.77], [3.917, 8.546, 12.426], [0.52, 1.013, 10.523], [3.531, 3.828, 12.436], [9.766, 5.757, 9.718], [2.338, 2.895, 6.088], [6.607, 2.541, 12.519], [3.666, 6.89, 9.922], [6.081, 5.749, 9.869], [3.351, 7.867, 7.683], [0.69, 3.065, 5.955], [9.98, 10.101, 7.459], [4.397, 5.188, 6.198], [5.028, 10.255, 9.975], [5.943, 9.166, 9.224], [4.076, 4.956, 11.413], [5.934, 4.643, 5.995], [2.359, 10.478, 5.932], [3.961, 5.355, 7.766], [3.424, 9.337, 5.51], [2.252, 0.192, 7.564], [2.692, 1.472, 5.338], [4.458, 0.77, 8.772], [8.807, 7.499, 6.657], [10.143, 7.243, 7.52], [4.354, 6.725, 5.583], [0.47, 8.043, 10.118], [10.076, 4.692, 12.248], [5.938, 3.127, 9.815], [9.003, 0.622, 8.24], [7.481, 0.161, 7.81], [2.395, 8.057, 12.067], [4.149, 5.455, 22.997], [5.299, 3.704, 23.422], [8.347, 9.107, 19.376], [5.809, 7.203, 17.897], [7.42, 9.033, 15.506], [0.739, 7.306, 17.975], [10.549, 3.714, 23.426], [3.882, 0.529, 18.916], [3.48, 3.321, 18.136], [3.335, 0.43, 16.138], [2.857, 3.712, 23.373], [0.588, 2.032, 18.113], [5.62, 5.456, 21.608], [1.765, 3.716, 19.912], [5.32, 4.303, 16.13], [5.619, 8.957, 21.606], [10.546, 10.713, 23.421], [5.655, 10.547, 18.078], [8.104, 10.712, 23.372], [8.146, 8.961, 21.414], [5.62, 1.959, 21.603], [6.997, 3.921, 19.495], [2.855, 10.709, 23.369], [5.331, 1.879, 14.729], [4.735, 5.763, 18.592], [2.899, 1.964, 21.414], [7.905, 3.725, 15.558], [2.897, 8.963, 21.409], [6.795, 10.544, 19.733], [5.296, 10.708, 23.419], [5.294, 7.206, 23.421], [10.269, 4.78, 15.915], [8.289, 5.777, 15.534], [1.485, 10.714, 21.896], [6.771, 3.53, 17.474], [8.148, 5.46, 21.416], [10.545, 7.21, 23.422], [4.008, 9.948, 13.469], [8.103, 7.214, 23.372], [1.68, 5.506, 17.565], [6.738, 3.708, 21.896], [9.448, 2.087, 19.224], [1.488, 3.714, 21.898], [1.629, 10.665, 19.881], [9.571, 7.345, 19.068], [8.149, 1.963, 21.415], [8.596, 7.546, 14.4], [8.107, 3.711, 23.373], [2.967, 5.139, 19.161], [4.147, 8.957, 22.994], [9.398, 8.961, 23.0], [8.422, 5.481, 19.409], [6.734, 7.208, 21.897], [9.401, 5.46, 23.0], [2.853, 7.213, 23.365], [4.152, 1.958, 22.997], [4.061, 7.617, 16.438], [2.349, 1.961, 19.136], [6.736, 10.709, 21.896], [0.369, 8.963, 21.61], [1.854, 3.269, 15.949], [9.727, 4.093, 19.464], [6.983, 7.225, 19.671], [7.697, 5.527, 17.499], [9.401, 1.963, 23.001], [2.907, 9.22, 19.309], [0.371, 1.966, 21.61], [2.898, 5.458, 21.412], [1.483, 7.212, 21.893], [6.712, 7.196, 15.999], [4.787, 8.718, 18.684], [0.369, 5.462, 21.608], [6.816, 9.392, 13.596], [1.736, 8.955, 14.957], [6.923, 5.593, 13.959], [10.23, 7.332, 16.208], [5.656, 1.904, 17.391], [8.464, 2.296, 17.536], [2.018, 7.114, 19.648], [5.703, 0.586, 13.361], [9.528, 10.582, 19.417], [4.177, 6.012, 15.054], [6.257, 3.643, 14.258], [10.021, 2.753, 15.964], [9.337, 9.926, 15.279], [7.384, 9.175, 17.604], [1.726, 8.927, 17.752], [7.115, 7.336, 12.921], [3.643, 9.236, 15.39], [4.139, 7.696, 13.928], [10.423, 8.543, 14.698], [2.228, 5.793, 15.065], [8.333, 6.643, 11.661], [3.942, 2.487, 16.181]]}, "run_times": ["melt and quench of 2 cells with the learned potential PET-MAD, 64 runs (166 atoms): 2,144 to 5,477 s each on 4 vCPUs (AMD EPYC, Intel Xeon).", "r²SCAN relaxation, 127 runs (166 atoms): 121 to 1,001 s each on 16 vCPUs (AMD EPYC, Intel Xeon).", "HSE06 single point, 4 runs (166 atoms): 422 to 528 s each on 16 vCPUs (AMD EPYC)."]}